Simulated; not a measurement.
{"material": "amorphous Nb₁O₁.₅₂N₀.₆₅ on monolayer MoTe₂", "family": "amorphous insulators on monolayer channels", "design": {"channel": "MoTe2", "host": "Nb", "guest": null, "share": 0.5, "nitrogen": 0.3}, "what": "one periodic stack of amorphous Nb₁O₁.₅₂N₀.₆₅ and monolayer MoTe₂, with two interfaces", "formula": "Mo12Nb44H8N30O69Te24", "method": "A stack is periodic, with one perfect trigonal prismatic sheet of 12 formula units between the two faces of a film of the insulator. The film was melted and quenched alone by the learned potential PET-MAD, with every mass set to 25 u, and four hydrogens on each face, which extra anions balance (two H₂O in an oxide). Restraints kept it within 21 Å, the anions apart, and each hydrogen on an anion near its face. That potential, with D3's dispersion, laid the sheet on the film and set the stack's height. Then r²SCAN+rVV10 relaxed its atoms for up to about eight steps at Γ, and r²SCAN at one other k-point lined up the sheet and the film's middle by the potentials at their atoms. The insulator's edges are medians over 6 cells of the glass alone, which PET-MAD quenched and r²SCAN relaxed. They are from PBE0 with 1/ε∞ of exact exchange, in one snapshot of PET-MAD's zero-point and 300 K vibrations. The sheet is cut from the 2H crystal, as r²SCAN+rVV10 relaxes that. Its edges are the free sheet's in HSE06, each moved as spin–orbit coupling moves r²SCAN's. The code is our DFT code, but for the crystal, the spin–orbit shifts and the glass's ε∞, which are VASP's.", "check_against_measurements": {"summary": "This method failed its check, against 20 barriers for holes by photoemission on MoS₂ and WS₂ of one or more layers. A change of insulator was 1.31 eV off (root mean square), where 0.5 was allowed and predicting no change gives 1.28. The values were 1.0 eV off, and the worst, one each of TiO₂ and ZnO, 2.5 eV. Three changes of channel on silica were 0.95 eV off, against 0.57. Six conduction edges by internal photoemission were from 0.4 eV too low to 1.4 eV too high. These figures are from before hydrogen was tethered to the anions in the melt. The channel's gap, which the barrier for electrons subtracts, is unchecked, as are the density, the permittivity and the bonds.", "properties": {}}, "caveats": ["The barriers rest on the dipoles of the film's faces, which the potential and the assumed amount of hydrogen set, and the standard errors leave that out. The potential feels no long-range field, and nothing keeps a film unpolarised. So a stack's barriers are for the film's middle, between faces whose own can differ by 2 eV. An insulator that is grown on a sheet may meet it quite differently, and its screening of the sheet's gap isn't included.", "A stack has a gap if r²SCAN gives it over 0.3 eV at its one k-point. The others are averaged in, and the mean is unsound if they are the majority.", "By our own rule, a cell is partly crystallised if its cations' strongest Bragg peak is over half a perfect crystal's. Glassy ones have 0.15 to 0.4 of it, and some lie between.", "The hybrid's gaps of these glasses can miss those of real films by about 2 eV either way. Silica's is 9.9 eV against a measured 8.9 (Afanas'ev and Stesmans, 2000).", "The quick quench leaves defects in some films, such as molecules of water, or silicon with under four anions."], "this_stack": {"electron_barrier_ev": -0.256, "hole_barrier_ev": 2.487, "r2scan_gap_at_one_k_point_ev": 0.653}, "mean_of_all_stacks": {"electron_barrier_ev": -0.351, "hole_barrier_ev": 2.582, "percent_with_a_gap": 81.25}, "partly_crystallised": false, "strongest_bragg_peak_of_the_cations": 0.22, "closest_pair_across_without_hydrogen": {"atoms": "Te–O", "angstrom": 3.03}, "hydrogens_on_no_anion": 0, "oxygens_with_two_or_more_hydrogens": 1, "quench_ps": 14.4, "structure_from_learned_potential": {"lattice_angstrom": [[12.271, 0.0, 0.0], [-6.135, 10.627, 0.0], [0.0, 0.0, 26.155]], "sites_fractional": [["Mo", 0.1643, 0.6863, 0.067], ["Te", 0.8314, 0.353, 0.9972], ["Te", 0.8305, 0.3532, 0.1343], ["Mo", 0.3287, 0.0179, 0.0658], ["Te", 0.998, 0.6864, 0.9977], ["Te", 0.9962, 0.6859, 0.1348], ["Mo", 0.1651, 0.187, 0.0661], ["Te", 0.8297, 0.8523, 0.998], ["Te", 0.8313, 0.8538, 0.1356], ["Mo", 0.3307, 0.5198, 0.0678], ["Te", 0.9982, 0.1862, 0.9974], ["Te", 0.9982, 0.1864, 0.1348], ["Mo", 0.4971, 0.8545, 0.0687], ["Te", 0.1656, 0.52, 0.9982], ["Te", 0.1634, 0.5195, 0.1358], ["Mo", 0.4963, 0.3542, 0.0656], ["Te", 0.1633, 0.0195, 0.9972], ["Te", 0.1633, 0.0193, 0.1349], ["Mo", 0.6639, 0.6871, 0.0677], ["Te", 0.3305, 0.3551, 0.9973], ["Te", 0.331, 0.3525, 0.1353], ["Mo", 0.8315, 0.02, 0.0665], ["Te", 0.4969, 0.6891, 0.0009], ["Te", 0.4977, 0.6871, 0.137], ["Mo", 0.6641, 0.1864, 0.0655], ["Te", 0.3313, 0.8515, 0.9984], ["Te", 0.3292, 0.8532, 0.1365], ["Mo", 0.8298, 0.5198, 0.0659], ["Te", 0.496, 0.1859, 0.997], ["Te", 0.4951, 0.1859, 0.1329], ["Mo", 0.9972, 0.8532, 0.0663], ["Te", 0.6629, 0.5214, 0.9975], ["Te", 0.6631, 0.5188, 0.135], ["Mo", 0.9981, 0.353, 0.0663], ["Te", 0.6624, 0.0167, 0.9983], ["Te", 0.6666, 0.0226, 0.1351], ["O", 0.1906, 0.839, 0.3438], ["N", 0.8306, 0.6026, 0.5643], ["N", 0.7458, 0.4862, 0.4701], ["Nb", 0.1755, 0.1918, 0.8142], ["Nb", 0.7548, 0.8029, 0.3443], ["O", 0.7696, 0.2643, 0.6391], ["Nb", 0.6037, 0.4773, 0.7627], ["O", 0.297, 0.292, 0.3614], ["O", 0.8943, 0.8817, 0.5609], ["Nb", 0.9676, 0.373, 0.6526], ["O", 0.2842, 0.4859, 0.3874], ["O", 0.5467, 0.4165, 0.4106], ["O", 0.6382, 0.1531, 0.5288], ["Nb", 0.3542, 0.0034, 0.3294], ["O", 0.5032, 0.8956, 0.7506], ["Nb", 0.7474, 0.6993, 0.56], ["Nb", 0.8575, 0.9001, 0.4746], ["N", 0.3728, 0.206, 0.6823], ["N", 0.3228, 0.0205, 0.2651], ["Nb", 0.3162, 0.6448, 0.3759], ["Nb", 0.3628, 0.9136, 0.5954], ["Nb", 0.1673, 0.3028, 0.4048], ["O", 0.656, 0.0277, 0.6705], ["O", 0.8977, 0.8624, 0.3143], ["Nb", 0.055, 0.4347, 0.5139], ["O", 0.0804, 0.0458, 0.6325], ["N", 0.2789, 0.7406, 0.5603], ["O", 0.4742, 0.3055, 0.78], ["O", 0.8699, 0.7452, 0.4802], ["N", 0.2161, 0.9344, 0.6232], ["O", 0.7553, 0.6314, 0.7256], ["Nb", 0.9441, 0.0935, 0.6125], ["Nb", 0.8405, 0.1359, 0.3573], ["O", 0.2778, 0.053, 0.3929], ["N", 0.4538, 0.2237, 0.4691], ["Nb", 0.7533, 0.5131, 0.3928], ["Nb", 0.8983, 0.9109, 0.8118], ["O", 0.0851, 0.2024, 0.5608], ["O", 0.4953, 0.7628, 0.3929], ["N", 0.6055, 0.7581, 0.7037], ["O", 0.7717, 0.1364, 0.4181], ["Nb", 0.1172, 0.713, 0.3906], ["O", 0.7982, 0.2344, 0.3165], ["O", 0.8373, 0.8813, 0.7455], ["N", 0.8015, 0.0954, 0.5695], ["N", 0.1081, 0.5727, 0.6506], ["O", 0.619, 0.745, 0.2977], ["N", 0.6152, 0.1896, 0.2503], ["N", 0.3242, 0.5551, 0.6805], ["Nb", 0.6027, 0.0056, 0.8197], ["O", 0.726, 0.6441, 0.3738], ["N", 0.5063, 0.8402, 0.8475], ["Nb", 0.4583, 0.3106, 0.6177], ["N", 0.2679, 0.7369, 0.4321], ["N", 0.7505, 0.8267, 0.8535], ["O", 0.2382, 0.2321, 0.8744], ["O", 0.8894, 0.3033, 0.4927], ["O", 0.7121, 0.445, 0.318], ["O", 0.9478, 0.5411, 0.794], ["Nb", 0.6547, 0.0848, 0.6015], ["N", 0.4849, 0.1961, 0.3459], ["Nb", 0.0582, 0.8846, 0.5883], ["O", 0.228, 0.4989, 0.5553], ["O", 0.2264, 0.3448, 0.7784], ["O", 0.4899, 0.1016, 0.6074], ["N", 0.7413, 0.855, 0.4198], ["O", 0.5874, 0.5679, 0.5259], ["Nb", 0.2505, 0.4991, 0.7468], ["O", 0.1275, 0.3731, 0.464], ["O", 0.0082, 0.8432, 0.8208], ["N", 0.2425, 0.0831, 0.7885], ["O", 0.53, 0.9241, 0.5848], ["O", 0.4995, 0.4896, 0.712], ["Nb", 0.436, 0.143, 0.7556], ["O", 0.9936, 0.9557, 0.4198], ["O", 0.4823, 0.9604, 0.3336], ["N", 0.0513, 0.5784, 0.4929], ["O", 0.3702, 0.7031, 0.3085], ["O", 0.3446, 0.802, 0.6555], ["Nb", 0.4697, 0.1496, 0.5292], ["O", 0.0739, 0.7763, 0.5428], ["Nb", 0.6664, 0.2809, 0.3307], ["O", 0.4277, 0.4427, 0.6096], ["N", 0.2041, 0.6271, 0.7654], ["O", 0.48, 0.6023, 0.8963], ["N", 0.8948, 0.4507, 0.6997], ["N", 0.208, 0.1909, 0.4495], ["Nb", 0.1483, 0.0052, 0.4445], ["Nb", 0.1584, 0.8867, 0.7792], ["Nb", 0.0618, 0.5921, 0.7207], ["N", 0.3429, 0.9627, 0.5208], ["Nb", 0.9062, 0.6177, 0.5015], ["Nb", 0.798, 0.7607, 0.681], ["O", 0.3629, 0.3845, 0.5097], ["O", 0.2627, 0.8424, 0.8138], ["O", 0.7286, 0.3347, 0.3954], ["Nb", 0.5017, 0.6091, 0.665], ["Nb", 0.7753, 0.1324, 0.4953], ["O", 0.3061, 0.9822, 0.724], ["O", 0.9852, 0.3977, 0.5816], ["Nb", 0.5719, 0.4137, 0.493], ["N", 0.5685, 0.3362, 0.5562], ["O", 0.1421, 0.5931, 0.3562], ["O", 0.7043, 0.1127, 0.8717], ["O", 0.7165, 0.4144, 0.7619], ["O", 0.078, 0.4158, 0.7202], ["O", 0.7327, 0.9689, 0.3311], ["Nb", 0.3752, 0.7694, 0.7897], ["N", 0.14, 0.0391, 0.7471], ["O", 0.4965, 0.0782, 0.8089], ["Nb", 0.2213, 0.0578, 0.6758], ["O", 0.9304, 0.6113, 0.3959], ["O", 0.4392, 0.6562, 0.4884], ["Nb", 0.5839, 0.8106, 0.4574], ["N", 0.3312, 0.1833, 0.571], ["Nb", 0.2204, 0.2084, 0.5271], ["O", 0.1202, 0.8303, 0.4483], ["Nb", 0.4053, 0.2507, 0.3953], ["Nb", 0.7155, 0.3397, 0.6917], ["N", 0.0189, 0.2116, 0.3687], ["Nb", 0.5466, 0.6873, 0.8421], ["O", 0.6128, 0.5746, 0.8167], ["O", 0.7382, 0.0209, 0.7772], ["Nb", 0.6997, 0.9351, 0.7116], ["Nb", 0.3971, 0.5414, 0.5408], ["N", 0.9707, 0.2145, 0.6568], ["O", 0.1225, 0.0106, 0.5189], ["O", 0.4511, 0.6585, 0.5981], ["O", 0.6919, 0.8057, 0.5142], ["O", 0.0771, 0.7563, 0.7297], ["O", 0.946, 0.7921, 0.646], ["N", 0.6775, 0.6717, 0.6268], ["O", 0.5849, 0.1831, 0.7188], ["O", 0.8895, 0.0652, 0.4852], ["O", 0.8215, 0.9457, 0.6581], ["O", 0.9951, 0.0808, 0.8295], ["Nb", 0.2267, 0.7846, 0.4987], ["N", 0.4068, 0.6272, 0.7912], ["Nb", 0.5391, 0.8489, 0.3012], ["O", 0.5504, 0.9021, 0.2392], ["O", 0.6075, 0.9615, 0.4759], ["O", 0.6248, 0.398, 0.6582], ["Nb", 0.2745, 0.6466, 0.6246], ["H", 0.2908, 0.021, 0.2295], ["H", 0.5331, 0.181, 0.2371], ["H", 0.6014, 0.1001, 0.2489], ["H", 0.6834, 0.2399, 0.2239], ["H", 0.7588, 0.1723, 0.8966], ["H", 0.7652, 0.8453, 0.8921], ["H", 0.9628, 0.6022, 0.8202], ["H", 0.8558, 0.4939, 0.786]]}, "structure_after_r2scan": {"lattice_angstrom": [[12.271, 0.0, 0.0], [-6.135, 10.627, 0.0], [0.0, 0.0, 26.155]], "sites_fractional": [["Mo", 0.1186, 0.7313, 0.0614], ["Te", 0.7868, 0.398, 0.993], ["Te", 0.7882, 0.3982, 0.1303], ["Mo", 0.2877, 0.0644, 0.0611], ["Te", 0.953, 0.7307, 0.9923], ["Te", 0.9541, 0.7319, 0.1312], ["Mo", 0.1203, 0.232, 0.061], ["Te", 0.7859, 0.8971, 0.9931], ["Te", 0.7867, 0.8972, 0.1307], ["Mo", 0.2881, 0.5645, 0.0614], ["Te", 0.9539, 0.2309, 0.992], ["Te", 0.9547, 0.231, 0.1307], ["Mo", 0.4509, 0.895, 0.0626], ["Te", 0.12, 0.564, 0.993], ["Te", 0.1202, 0.5641, 0.1297], ["Mo", 0.4524, 0.3964, 0.0612], ["Te", 0.1197, 0.0635, 0.9927], ["Te", 0.12, 0.0644, 0.1295], ["Mo", 0.6185, 0.7315, 0.0618], ["Te", 0.2874, 0.3983, 0.9919], ["Te", 0.2868, 0.3975, 0.1302], ["Mo", 0.7896, 0.065, 0.0617], ["Te", 0.4526, 0.7326, 0.9931], ["Te", 0.4522, 0.7293, 0.1315], ["Mo", 0.6192, 0.233, 0.0619], ["Te", 0.2867, 0.8969, 0.9926], ["Te", 0.2848, 0.8968, 0.1303], ["Mo", 0.7893, 0.5657, 0.0622], ["Te", 0.4534, 0.2311, 0.9919], ["Te", 0.4521, 0.2309, 0.1303], ["Mo", 0.9525, 0.8959, 0.0615], ["Te", 0.6221, 0.5646, 0.9939], ["Te", 0.6196, 0.5641, 0.1301], ["Mo", 0.9529, 0.3956, 0.0614], ["Te", 0.6188, 0.064, 0.9952], ["Te", 0.6209, 0.0643, 0.1294], ["O", 0.2083, 0.8316, 0.3445], ["N", 0.8358, 0.5744, 0.5657], ["N", 0.7591, 0.4782, 0.4678], ["Nb", 0.1885, 0.1842, 0.8176], ["Nb", 0.7602, 0.7889, 0.3478], ["O", 0.7778, 0.251, 0.6409], ["Nb", 0.6097, 0.4668, 0.7634], ["O", 0.3074, 0.2812, 0.3616], ["O", 0.9149, 0.8925, 0.5595], ["Nb", 0.9761, 0.3563, 0.6547], ["O", 0.2933, 0.4748, 0.3888], ["O", 0.5518, 0.4065, 0.4148], ["O", 0.6501, 0.1412, 0.53], ["Nb", 0.3757, 0.9944, 0.3317], ["O", 0.4907, 0.8869, 0.7566], ["Nb", 0.7771, 0.6967, 0.5656], ["Nb", 0.8777, 0.8938, 0.4774], ["N", 0.3794, 0.1973, 0.6801], ["N", 0.35, 0.0062, 0.2664], ["Nb", 0.3355, 0.6397, 0.379], ["Nb", 0.3711, 0.9017, 0.597], ["Nb", 0.1793, 0.2938, 0.4053], ["O", 0.6687, 0.0156, 0.6726], ["O", 0.9032, 0.8459, 0.3185], ["Nb", 0.0694, 0.42, 0.5164], ["O", 0.0907, 0.0309, 0.6342], ["N", 0.2873, 0.7279, 0.5622], ["O", 0.4814, 0.2927, 0.7804], ["O", 0.8834, 0.7337, 0.4879], ["N", 0.2249, 0.9201, 0.6242], ["O", 0.7587, 0.6194, 0.7275], ["Nb", 0.9572, 0.081, 0.6114], ["Nb", 0.8495, 0.1262, 0.3591], ["O", 0.2974, 0.041, 0.395], ["N", 0.4648, 0.211, 0.4697], ["Nb", 0.7696, 0.5044, 0.3915], ["Nb", 0.911, 0.9001, 0.8125], ["O", 0.0997, 0.1916, 0.5622], ["O", 0.5139, 0.744, 0.3967], ["N", 0.6192, 0.7562, 0.706], ["O", 0.7814, 0.1258, 0.4201], ["Nb", 0.1324, 0.7022, 0.3893], ["O", 0.8016, 0.2179, 0.3176], ["O", 0.8611, 0.8792, 0.7455], ["N", 0.8095, 0.0811, 0.5707], ["N", 0.1134, 0.5597, 0.6513], ["O", 0.6292, 0.7364, 0.2989], ["N", 0.6233, 0.2015, 0.2474], ["N", 0.3298, 0.5419, 0.6812], ["Nb", 0.6104, 0.9933, 0.82], ["O", 0.7307, 0.629, 0.377], ["N", 0.5143, 0.8298, 0.8497], ["Nb", 0.4661, 0.3012, 0.6185], ["N", 0.2851, 0.7286, 0.4323], ["N", 0.7567, 0.8127, 0.8513], ["O", 0.2632, 0.2318, 0.8753], ["O", 0.9018, 0.2905, 0.4948], ["O", 0.7235, 0.4357, 0.3182], ["O", 0.9516, 0.5358, 0.7939], ["Nb", 0.6622, 0.0708, 0.6043], ["N", 0.4947, 0.1896, 0.346], ["Nb", 0.0677, 0.8756, 0.5869], ["O", 0.2412, 0.4874, 0.557], ["O", 0.2307, 0.3305, 0.7787], ["O", 0.5017, 0.0885, 0.6089], ["N", 0.7564, 0.8438, 0.4234], ["O", 0.6021, 0.5569, 0.5268], ["Nb", 0.2643, 0.4899, 0.7487], ["O", 0.1405, 0.3532, 0.4677], ["O", 0.0147, 0.8249, 0.8202], ["N", 0.2513, 0.0747, 0.7872], ["O", 0.5384, 0.9095, 0.5878], ["O", 0.5025, 0.4766, 0.7139], ["Nb", 0.4442, 0.1288, 0.761], ["O", 0.0068, 0.9389, 0.4217], ["O", 0.5125, 0.9649, 0.3381], ["N", 0.064, 0.5623, 0.495], ["O", 0.3867, 0.7095, 0.3128], ["O", 0.3493, 0.7904, 0.6574], ["Nb", 0.4872, 0.1477, 0.53], ["O", 0.0843, 0.7622, 0.5431], ["Nb", 0.6739, 0.2701, 0.3312], ["O", 0.4306, 0.4292, 0.6106], ["N", 0.2076, 0.6087, 0.7694], ["O", 0.4929, 0.6075, 0.9007], ["N", 0.9014, 0.4322, 0.7018], ["N", 0.2227, 0.1777, 0.4482], ["Nb", 0.1642, 0.9913, 0.4447], ["Nb", 0.1621, 0.8704, 0.7778], ["Nb", 0.0688, 0.5737, 0.7222], ["N", 0.3532, 0.9506, 0.5225], ["Nb", 0.919, 0.6017, 0.5055], ["Nb", 0.7884, 0.7423, 0.6798], ["O", 0.3729, 0.3751, 0.5103], ["O", 0.2656, 0.8304, 0.8165], ["O", 0.7361, 0.3224, 0.3962], ["Nb", 0.5175, 0.6027, 0.6665], ["Nb", 0.786, 0.1203, 0.4977], ["O", 0.3186, 0.9736, 0.7247], ["O", 0.9984, 0.3801, 0.5837], ["Nb", 0.5901, 0.4122, 0.4931], ["N", 0.5814, 0.3239, 0.5571], ["O", 0.1587, 0.5843, 0.3565], ["O", 0.7135, 0.0971, 0.8721], ["O", 0.722, 0.402, 0.7618], ["O", 0.087, 0.4047, 0.7197], ["O", 0.7452, 0.9578, 0.3344], ["Nb", 0.3766, 0.757, 0.7957], ["N", 0.1482, 0.023, 0.7486], ["O", 0.5075, 0.0748, 0.8146], ["Nb", 0.2318, 0.0445, 0.6769], ["O", 0.9452, 0.6031, 0.3928], ["O", 0.4523, 0.6451, 0.4912], ["Nb", 0.6011, 0.7976, 0.4619], ["N", 0.3413, 0.1721, 0.5703], ["Nb", 0.235, 0.2009, 0.5262], ["O", 0.1324, 0.815, 0.4487], ["Nb", 0.4135, 0.2407, 0.3971], ["Nb", 0.7202, 0.3246, 0.6932], ["N", 0.0289, 0.2049, 0.3697], ["Nb", 0.5571, 0.6783, 0.8437], ["O", 0.6131, 0.5561, 0.8192], ["O", 0.7438, 0.0067, 0.7785], ["Nb", 0.7271, 0.93, 0.7115], ["Nb", 0.4119, 0.5322, 0.5442], ["N", 0.9755, 0.1955, 0.6584], ["O", 0.1393, 0.0006, 0.5179], ["O", 0.4578, 0.6496, 0.6005], ["O", 0.7098, 0.7943, 0.5178], ["O", 0.092, 0.7442, 0.7273], ["O", 0.933, 0.7702, 0.6322], ["N", 0.6675, 0.648, 0.6228], ["O", 0.5885, 0.1689, 0.7196], ["O", 0.9058, 0.0572, 0.4851], ["O", 0.837, 0.931, 0.6554], ["O", 0.01, 0.0671, 0.834], ["Nb", 0.2425, 0.7771, 0.5006], ["N", 0.4163, 0.617, 0.7921], ["Nb", 0.5586, 0.8485, 0.3015], ["O", 0.573, 0.9041, 0.24], ["O", 0.6207, 0.9483, 0.4786], ["O", 0.6317, 0.3853, 0.6591], ["Nb", 0.2828, 0.634, 0.6276], ["H", 0.3197, 0.0052, 0.2302], ["H", 0.5434, 0.2021, 0.2371], ["H", 0.6047, 0.1114, 0.2402], ["H", 0.6924, 0.2584, 0.2224], ["H", 0.724, 0.1331, 0.9059], ["H", 0.7714, 0.8398, 0.8893], ["H", 0.9642, 0.5959, 0.8203], ["H", 0.8599, 0.4863, 0.7852]]}, "definitions": "The barrier for holes is the channel's valence edge less the insulator's, and that for electrons is the insulator's conduction edge less the channel's. By our own rule, the glass's valence edge passes over one filled level for every 20 anions, which in oxides usually puts it 0.2 to 0.7 eV under the highest, and with nitrogen can put it further. Its conduction edge passes over up to as many empty levels that are spread over fewer than ten atoms.", "run_times": ["r²SCAN and HSE06 on the channel in our DFT code, 2 runs (3 to 12 atoms): 17 to 235 s each on 16 vCPUs (AMD EPYC, Intel Xeon).", "melt, quench and vibrations of the glass with PET-MAD, 6 runs (102 atoms): 967 to 1,585 s each on 4 vCPUs (AMD EPYC, Intel Xeon).", "r²SCAN relaxation of the glass in our DFT code, 6 runs (102 atoms): 136 to 446 s each on 16 vCPUs (AMD EPYC).", "levels of the glass in our DFT code, once with HSE06 and twice with dielectric-dependent PBE0, 6 runs (102 atoms): 248 to 392 s each on 16 vCPUs (AMD EPYC).", "melt and quench of the film with PET-MAD, 16 runs (151 atoms): 1,880 to 4,474 s each on 4 vCPUs (AMD EPYC).", "relaxation of the sheet on the film with PET-MAD and D3, 16 runs (187 atoms): 391 to 806 s each on 4 vCPUs (AMD EPYC).", "r²SCAN+rVV10 relaxation of the stack in our DFT code, 16 runs (187 atoms): 112 to 681 s each on 16 vCPUs (AMD EPYC, Intel Xeon)."]}